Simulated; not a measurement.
{"formula": "Sr2CaRuO6", "space_group": "I4/m", "property": "lattice thermal conductivity", "of": {"temperature_K": 300}, "method": {"name": "harmonic phonons by finite displacements in r²SCAN", "program": "Our DFT code for the forces and phonopy 4.13 for the interpolation, with our own scripts for the force constants and sums", "known_error": "In our tests of r²SCAN, 11 of 136 crystals with a measured structure had an imaginary mode, and in 7 crystals whose lowest mode was at 20i to 73i cm⁻¹, VASP's lay within 9 cm⁻¹ of it."}, "notes": ["The electrons are smeared by 0.15 eV, which weakens any anomaly that comes from the Fermi surface.", "The k-points can move a metal's low modes far: in our tests a denser mesh raised one by half in one metal, and made a large imaginary one real in another.", "The spectrum is that of this magnetic state, and weak moments that the real metal lacks could hide an instability.", "The remaining notes are on the crystal's structure and ground state.", "Without a U, r²SCAN can turn an insulating oxide or halide with moments into a metal.", "r²SCAN can give a metal moments that are too large, or that the real one lacks, and can choose the wrong order."], "caution": "Some of these results are doubtful; see the notes after them.", "values": {"conductivity_W_per_m_K": null}, "structure": {"cell": {"a": 5.668, "c": 8.423}, "sites": [["Sr", "4d", 0, 0.5, 0.25], ["Ca", "2a", 0, 0, 0], ["Ru", "2b", 0, 0, 0.5], ["O", "4e", 0, 0, 0.2678], ["O", "8h", 0.2075, 0.3388, 0]], "relaxed_in": "r²SCAN", "starting_structure": "a calculated one from the Open Quantum Materials Database"}, "ground_state": {"method": "r²SCAN", "program": "our DFT code", "energy_above_hull_meV_per_atom": 7, "magnetic_order": "antiferromagnetic", "kind_of_order_is_decided_in_this_method": false}, "notes_on_the_results": {"notes": ["No conductivity was calculated, since the Boltzmann equation needs every phonon to be real.", "There are imaginary modes at 1 of the 4 wavevectors that were calculated. The lowest calculated mode is 18i cm⁻¹ at Γ. It has 68% of its kinetic energy on O and 32% on Sr. O moves furthest. So in r²SCAN the crystal would distort at 0 K, but that functional can invent such a mode in a magnetic metal. In our test it gave a stable ferromagnet (hcp Co) a mode of about 250i cm⁻¹ in two codes, where PBEsol has a real one at 266 cm⁻¹.", "The remaining notes are on the crystal's structure and ground state.", "The crystal lies 7 meV per atom above another structure of this formula, one from Alexandria in space group P2_1/c.", "The magnetic order is undecided, since the lowest states are too close to rank with confidence.", "The Ru ions lie on a symmetry axis and, by a rough count from the net moment, may have their d level partly filled. Uniform strains that split it led to no clearly lower state, but no run started from a Jahn–Teller distortion that alternates from ion to ion. So r²SCAN could have missed a gap that needs such a distortion, or an order of the orbitals or charges.", "The ground state leaves out spin–orbit coupling, which is strong on Ru, and can change or remove the moments, and with them the order and any gap."]}, "run_times": {"this_property": ["Our DFT code, r²SCAN single point, 72 runs (spin-polarised): from 16 s (20 atoms, 256 k-points) to 6.0 min (40 atoms, 384 k-points) on 16 vCPUs, summing to 2.3 h.", "phonopy, phonon spectrum and thermal properties from given force constants (10 atoms): 2 s on 4 vCPUs (AMD EPYC).", "phonopy, phonon density of states from given force constants (10 atoms): 2 s on 4 vCPUs (AMD EPYC).", "Together these used 37 vCPU-hours."]}}